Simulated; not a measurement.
{"formula": "Ba2NiP", "space_group": "R3m", "property": "Bader charges", "method": {"name": "r²SCAN+rVV10, with Bader's analysis of the density", "program": "our DFT code", "known_error": "In our tests on over 100 crystals, our DFT code's and VASP's mean charges of an element differed by 0.01 e in the median, and by about 0.3 e at most, in perchlorates, where our DFT code's match a calculation with all the electrons."}, "notes": ["Sites are numbered by element in the order of the structure's list, and are given only where an element's atoms differ by 0.05 e or more.", "A Bader charge is not an oxidation state: in a salt it's usually smaller, and in an alloy it also counts how the atoms share the space.", "Our own script averages the atoms' charges, and gives any maximum of the density on a bond between two like atoms of a non-metal or metalloid to those atoms.", "Electrons between the atoms, as in an electride, count as an atom's unless the density has a maximum there."], "structure": {"cell": {"a": 4.13, "c": 25.988}, "sites": [["Ba", "3a", 0, 0, 0], ["Ba", "3a", 0, 0, 0.1623], ["Ni", "3a", 0, 0, 0.4144], ["P", "3a", 0, 0, 0.7479]], "relaxed_in": "r²SCAN+rVV10", "starting_structure": "a calculated one from the Alexandria database"}, "values": {"mean_charges_e": {"Ba": 0.84, "Ni": -0.3, "P": -1.25}, "charges_of_unlike_sites_e": {"Ba1": 0.81, "Ba2": 0.87}, "mean_basin_volumes_Å3": {"Ba": 41.2, "Ni": 17.2, "P": 24.0}, "electrons_outside_the_atoms_per_formula_unit": 0.12}, "ground_state": {"method": "r²SCAN+rVV10", "program": "our DFT code", "energy_above_hull_meV_per_atom": 86, "magnetic_order": "none"}, "notes_on_the_results": {"notes": ["The density has maxima away from the nuclei, whose 0.12 electrons per formula unit belong to no atom.", "The basins leave out 3% of the cell, where the density is under 0.001 electrons per bohr³ or belongs to no atom."]}, "run_times": {"this_property": ["Our DFT code, r²SCAN+rVV10 single point with Bader charges (4 atoms, 2,048 k-points): 37 s on 4 vCPUs (AMD EPYC)."]}}